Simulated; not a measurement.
{"formula": "C14H9Cl2N3O3S", "space_group": "P-1", "property": "relaxed structure and formation energy", "method": {"name": "r²SCAN+rVV10", "program": "dft", "known_error": "On molecular and organic crystals with hydrogen in our tests, none with a Hubbard U, it put 14 formation energies 0.1 eV per atom below their measured enthalpies, and made volumes 5% too small, on average. Its competing phases and elements may have used any of our builds. Put on one zero, their energies agreed within 0.13 meV per atom in nine of ten, but about one magnetic run in fifty ended in another state."}, "notes": ["DFT took every step of the relaxation. No distortion of lower symmetry was looked for, except any that an order of spins or orbitals brings, so the crystal may be unstable against one.", "The hull is built from a list of measured and predicted phases of these elements, in the same method. Most of those were relaxed by a learned potential and then loosely by DFT, which in a few left the potential's cell as it was.", "The formation energy leaves out zero-point energy, which matters with so much hydrogen, and in our tests those of compounds rich in N–H bonds lay 0.06 to 0.19 eV per atom below their measured enthalpies.", "The cohesive energy is relative to free atoms, and not to free molecules.", "An organic compound can lie far above the hull and still keep, since its bonds change only over high barriers.", "The groups are judged by their atoms' distances, and leave out bonds to metals.", "A label such as C1 counts that element's sites, in the structure's order.", "The formation energy is relative to graphite, H₂ molecules, O₂ molecules, N₂ molecules, orthorhombic S₈ and Cl₂ molecules.", "Our list of phases has no other structure of this formula, so none was compared."], "caution": "Some of these results are doubtful; see the notes after them.", "values": {"formation_energy_eV_per_atom": -0.114, "energy_above_hull_meV_per_atom": 369, "cohesive_energy_eV_per_atom": 5.04, "band_gap_eV": 1.68, "gap_is_direct": false, "least_direct_gap_eV": 1.71, "density_g_per_cm3": 1.72, "volume_Å3_per_atom": 11.16, "magnetic_order": "none", "covalent_groups_of_non_metals_per_formula_unit": {"C14H9Cl2N3O3S": 1}, "dimensions_of_bonding": 0, "is_polar": false, "nearest_neighbours_Å": {"H–N": 1.01, "C–H": 1.08, "C–O": 1.23, "O–N": 1.23, "C–N": 1.34, "C–C": 1.38, "C–S": 1.66, "C–Cl": 1.72}, "neighbours": {"C1 and C4": "2 C at 1.39 to 1.40 Å (119 to 121° apart) and 1 Cl at 1.72 to 1.73 Å", "C2, C6, C7, C9, C12, C13 and C14": "1 H at 1.08 Å and 2 C at 1.38 to 1.40 Å (C–C–C 118 to 121°)", "C3 and C11": "2 C at 1.39 Å and 1 N at 1.41 to 1.45 Å", "C5": "2 N at 1.34 and 1.39 Å (115° apart) and 1 S at 1.66 Å", "C8": "1 O at 1.23 Å, 1 N at 1.38 Å and 1 C at 1.49 Å", "C10": "3 C (1 at 1.39, 1 at 1.40 and 1 at 1.49 Å)", "H1, H4, H5, H6, H7, H8 and H9": "1 C at 1.08 Å", "H2": "1 N at 1.03 Å, facing 1 O at 1.80 Å (N–H···O 136°)", "H3": "1 N at 1.01 Å, facing 1 O at 2.35 Å (N–H···O 145°)", "O1": "1 C at 1.23 Å", "O2 and O3": "1 N at 1.23 Å", "N1 and N2": "1 H at 1.01 to 1.03 Å and 2 C at 1.34 to 1.41 Å (C–N–C 127 to 129°)", "N3": "2 O at 1.23 Å (123° apart) and 1 C at 1.45 Å", "S": "1 C at 1.66 Å", "Cl1 and Cl2": "1 C at 1.72 to 1.73 Å"}, "lowest_mixture_of_other_formulas": [{"formula": "NH4Cl", "space_group": "P-43m", "share_of_atoms": 0.375, "formation_energy_eV_per_atom": -0.706, "structure_is_from": "the Materials Project"}, {"formula": "C", "share_of_atoms": 0.375}, {"formula": "C3H3O3N3", "space_group": "C2/c", "share_of_atoms": 0.125, "formation_energy_eV_per_atom": -0.711, "structure_is_from": "the Materials Project"}, {"formula": "CO2", "space_group": "Pa-3", "share_of_atoms": 0.094, "formation_energy_eV_per_atom": -1.384, "structure_is_from": "the Materials Project"}, {"formula": "S", "share_of_atoms": 0.031}], "energy_above_that_mixture_meV_per_atom": 369}, "structure": {"cell": {"a": 6.866, "b": 8.085, "c": 13.775, "alpha": 73.75, "beta": 81.89, "gamma": 77.64}, "sites": [["C", "2i", 0.008, 0.2338, 0.0371], ["C", "2i", 0.0627, 0.6769, 0.1392], ["C", "2i", 0.103, 0.4052, 0.8358], ["C", "2i", 0.1092, 0.7615, 0.0389], ["C", "2i", 0.1454, 0.4599, 0.6492], ["C", "2i", 0.1727, 0.3165, 0.0113], ["C", "2i", 0.2202, 0.4021, 0.9114], ["C", "2i", 0.2437, 0.7442, 0.5515], ["C", "2i", 0.3051, 0.0192, 0.431], ["C", "2i", 0.3068, 0.8411, 0.4471], ["C", "2i", 0.3686, 0.112, 0.3351], ["C", "2i", 0.3731, 0.761, 0.3675], ["C", "2i", 0.4359, 0.0347, 0.2553], ["C", "2i", 0.4376, 0.8575, 0.2725], ["H", "2i", 0.1567, 0.6728, 0.1966], ["H", "2i", 0.1942, 0.6197, 0.7276], ["H", "2i", 0.1876, 0.5483, 0.4971], ["H", "2i", 0.2616, 0.3158, 0.0705], ["H", "2i", 0.2564, 0.0834, 0.4918], ["H", "2i", 0.3478, 0.4676, 0.8915], ["H", "2i", 0.3798, 0.622, 0.3787], ["H", "2i", 0.4898, 0.1116, 0.1828], ["H", "2i", 0.4919, 0.7934, 0.212], ["O", "2i", 0.2327, 0.8069, 0.6242], ["O", "2i", 0.3243, 0.3605, 0.3916], ["O", "2i", 0.4184, 0.3819, 0.2325], ["N", "2i", 0.1506, 0.5024, 0.7362], ["N", "2i", 0.2018, 0.5809, 0.5614], ["N", "2i", 0.3701, 0.2972, 0.3183], ["S", "2i", 0.0868, 0.277, 0.6381], ["Cl", "2i", 0.0504, 0.8705, 0.8382], ["Cl", "2i", 0.3212, 0.8555, 0.0097]], "relaxed_in": "r²SCAN+rVV10", "before_relaxation": {"source": "a measured one from the Crystallography Open Database", "space_group": "P-1", "cell": {"a": 7.165, "b": 8.152, "c": 13.866, "alpha": 73.99, "beta": 81.91, "gamma": 79.55}, "sites": [["C", "2i", 0.0057, 0.2337, 0.0322], ["C", "2i", 0.0695, 0.6641, 0.1393], ["C", "2i", 0.0951, 0.4106, 0.8352], ["C", "2i", 0.1127, 0.7527, 0.0409], ["C", "2i", 0.1375, 0.4669, 0.6499], ["C", "2i", 0.1677, 0.3099, 0.0062], ["C", "2i", 0.2133, 0.3988, 0.9079], ["C", "2i", 0.2392, 0.749, 0.5519], ["C", "2i", 0.3051, 0.0175, 0.4288], ["C", "2i", 0.3063, 0.8422, 0.4479], ["C", "2i", 0.3713, 0.105, 0.3336], ["C", "2i", 0.3751, 0.76, 0.3721], ["C", "2i", 0.44, 0.0259, 0.2583], ["C", "2i", 0.4418, 0.8512, 0.2781], ["H", "2i", 0.1504, 0.6547, 0.1881], ["H", "2i", 0.1726, 0.6104, 0.73], ["H", "2i", 0.1949, 0.5597, 0.5072], ["H", "2i", 0.2475, 0.3017, 0.0553], ["H", "2i", 0.2607, 0.0753, 0.4787], ["H", "2i", 0.3232, 0.4504, 0.8908], ["H", "2i", 0.3763, 0.6417, 0.3849], ["H", "2i", 0.4845, 0.0888, 0.1951], ["H", "2i", 0.4881, 0.7943, 0.228], ["O", "2i", 0.2332, 0.8104, 0.6233], ["O", "2i", 0.3228, 0.3584, 0.3831], ["O", "2i", 0.4247, 0.3699, 0.2291], ["N", "2i", 0.1403, 0.5113, 0.7356], ["N", "2i", 0.1913, 0.589, 0.5625], ["N", "2i", 0.3725, 0.291, 0.3144], ["S", "2i", 0.085, 0.2842, 0.6395], ["Cl", "2i", 0.0483, 0.8766, 0.844], ["Cl", "2i", 0.322, 0.8423, 0.0112]]}}, "measured": ["Measured at an unlisted temperature: a = 7.165 Å, b = 8.152 Å, c = 13.866 Å, α = 73.99°, β = 81.91° and γ = 79.55° (Yusof et al., Acta Crystallographica E, 2006; COD 2209071). The relaxed volume is 6.2% smaller. In the measured cell, the relaxed fractional coordinates put every atom but H within 0.13 Å of its measured place, and every H within 0.31 Å. A measured place of H is often rough, above all where it was found with X-rays, which hardly see H and put it too near the atom that it is bonded to."], "notes_on_the_results": {"notes": ["Its volume ends 6% smaller than in the measured structure from which it began. The calculation leaves out thermal and zero-point expansion.", "The strongest bonds, judged by their lengths, form separate C₁₄H₉O₃N₃SCl₂ groups, and the shortest contact between those is H–O at 2.18 Å. Between atoms other than H it is O–N at 2.83 Å.", "Started from a learned potential's guess instead, DFT ends with 64 of the 64 atoms over 0.15 Å from the places that are given, by up to 0.84 Å for H, in a cell that is strained by up to 16%. That is 35 meV lower for all 64 atoms together, though on another k-mesh.", "No moments survive from a start with parallel spins.", "The band gap is indirect, from a point near k = (0.11, 0.33, 0) to the zone-boundary point k = (0.5, 0, 0). The least direct gap lies at a point near k = (0.17, 0.33, 0). Here k is in the reciprocal axes of the conventional cell.", "In our tests on crystals of molecules, so narrow a gap in r²SCAN+rVV10 was typically 25 to 40% narrower than HSE06's, which may itself be too narrow."]}, "run_times": {"relaxation_and_ground_state": ["The learned potential PET-MAD, first guess at the structure, which DFT may not use (64 atoms): 31 s on 4 vCPUs (Intel Xeon).", "r²SCAN+rVV10 single point, 2 runs (64 atoms, 18 k-points, spin-polarised): 15 to 17 s each on 16 vCPUs (AMD EPYC).", "r²SCAN+rVV10 relaxation, 7 runs (64 atoms): from 11 s (18 k-points, 2 steps) to 77 s (18 k-points, 21 steps) on 16 vCPUs (AMD EPYC), summing to 3.5 min.", "r²SCAN+rVV10 single point with band energies, 2 runs (64 atoms, 18 k-points): 30 s (bands at 104 k-points) and 2.4 min (bands at 95 k-points) on 16 vCPUs.", "Together these used 1.9 vCPU-hours."]}}